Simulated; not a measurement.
{"formula": "Ag2HgGeS4", "space_group": "I-42m", "property": "point defect", "of": {"defect": "S vacancy"}, "method": {"name": "DD-RSH-CAM supercell at one k-point, with the atoms held where r²SCAN left them after a search in PBEsol, and corrected for its size", "program": "VASP 6.6.1, with our DFT code for the band gap and the permittivities, and pydefect 0.10.1 for the correction", "known_error": "Seven anion vacancies' levels were 0.2 eV from measured ones on average."}, "notes": ["Those differ slightly, which adds to the error of any difference between the runs, and can by itself fail a check.", "The remaining notes are on the crystal's structure and ground state.", "r²SCAN puts Cu's and Ag's filled d levels too high, so such a compound's gap is typically 0.6 to 1.1 eV too narrow, and can close."], "caution": "Some of these results are doubtful; see the notes after them.", "values": {"host_band_gap_eV": 1.57, "stable_charges": null, "transition_levels": [{"charges": "+2/0", "above_valence_band_eV": 0.95, "below_conduction_band_eV": 0.61}]}, "structure": {"cell": {"a": 5.627, "c": 11.701}, "sites": [["Ag", "4d", 0, 0.5, 0.25], ["Hg", "2a", 0, 0, 0], ["Ge", "2b", 0, 0, 0.5], ["S", "8i", 0.2232, 0.2232, 0.3837]], "relaxed_in": "r²SCAN", "starting_structure": "a calculated one from the Alexandria database"}, "ground_state": {"method": "r²SCAN", "program": "our DFT code", "energy_above_hull_meV_per_atom": 11, "magnetic_order": "none"}, "notes_on_the_results": {"notes": ["Charges from +2 to 0 were calculated, in a supercell of 48 atoms whose images lie 10.6 Å apart. There, at one mean-value k-point, away from Γ, VASP relaxed seven defect structures with PBEsol, and then, with r²SCAN, the best at each charge that the defect held. A relaxation stops, often at its first step in the second functional, once it is predicted to gain under 4 meV more in the first or 8 meV in the second, and that gain is counted. One that runs out of steps may have up to 50 meV left. The size correction (after Kumagai and Oba) uses a static permittivity of 10.2 to 15.4 by axis, from our DFT code's perturbation theory with r²SCAN. That functional gives this crystal a direct gap of only 0.55 eV, so the permittivity is a rough one, from a coarse k-mesh that avoids the points of high symmetry.", "VASP then ran DD-RSH-CAM on three of the defect's structures and on the perfect cell, with the atoms held. Those are the states that were stable in r²SCAN or might become so, and the hybrid hasn't tested any other charge. The valence-band top is the perfect cell's highest level, moved by r²SCAN's step from its k-point to the true top, and the gap of 1.6 eV is DD-RSH-CAM's by our DFT code. These values leave out spin–orbit coupling, which narrows the ground state's gap by 0.03 eV. DD-RSH-CAM's share of exact exchange falls from 100% at short range to 13% at long range, which is the inverse of the crystal's electronic permittivity, and is half way between at 0.4 Å.", "The study in r²SCAN has these doubts. A separate search, for the crystal's doping limits, found this defect lower, with a formation energy at the valence-band top of 2.34 eV at a charge of −1 and 3.47 eV at −2. So which charges are stable isn't settled, nor is any level or energy that this undercuts. The hybrid ran only on its structures, so a level beside a charge of −1 and −2 isn't settled here either.", "As the Fermi level rises through the gap, the defect's charge seems to go from +2 to 0. (+2/0) lies 0.95 eV above the valence-band top and 0.61 eV below the conduction-band bottom. It takes more than one electron at once (negative U), and there the charge +1 lies 0.46 eV higher. No negative state was found to be stable in the gap.", "Counting from the valence-band top, the study from r²SCAN's energies, in HSE06's gap of 1.2 eV, has (+2/0) at 0.59 eV. That puts (+2/0) 0.64 eV below HSE06's conduction-band bottom.", "At a charge of +2, its nearest Ge (at first 2.24 Å away) moves about 0.75 Å outwards, its 2 nearest Ag (at first 2.54 Å away) move about 0.7 Å outwards, and its nearest Hg (at first 2.59 Å away) moves about 0.65 Å outwards. At a charge of 0, its nearest Ge (at first 2.24 Å away) moves about 0.45 Å inwards, its 2 nearest Ag (at first 2.54 Å away) move about 0.65 Å outwards, and its nearest Hg (at first 2.59 Å away) moves about 0.65 Å outwards.", "No run was made at a negative charge, since the search stops where PBEsol shows no level of the defect's own for more electrons, so such a state isn't ruled out.", "The remaining notes are on the crystal's structure and ground state.", "The crystal lies 11 meV per atom above another structure of this formula, one from the Materials Project in space group Pc."]}, "run_times": {"this_property": ["Our DFT code, r²SCAN DFPT permittivity and Born charges with their ground state (8 atoms, 200 k-points, further k-points of its own for the field's response): 34 s on 16 vCPUs (AMD EPYC).", "Our DFT code, RPA@r²SCAN dielectric matrix at one q-point with its ground state (8 atoms, 4 k-points, 773 empty bands, 150 eV screening cutoff): 11 s on 16 vCPUs (Intel Xeon).", "Our DFT code, DD-RSH-CAM single point (8 atoms, 75 k-points): 44 s on 16 vCPUs (Intel Xeon).", "Our DFT code, DD-RSH-CAM's screened stand-in single point with band energies (8 atoms, 75 k-points, bands at 3 k-points): 66 s on 16 vCPUs (Intel Xeon).", "Our DFT code, HSE06 single point with band energies (8 atoms, 75 k-points, bands at 3 k-points): 53 s on 16 vCPUs (AMD EPYC).", "Our DFT code, r²SCAN single point with band energies (8 atoms, 5×5×5 k-mesh, bands at 4 k-points): 11 s on 4 vCPUs (AMD EPYC).", "Our DFT code, r²SCAN DFPT permittivity and Born charges with their ground state (8 atoms, 75 k-points): 4.5 min on 4 vCPUs (AMD EPYC).", "Our DFT code, r²SCAN DFPT Γ-point phonons with their ground state (8 atoms, 75 k-points): 8.2 min on 16 vCPUs (AMD EPYC).", "pydefect, finite-size charge corrections, 9 runs: 2 to 3 s each on 4 vCPUs, summing to 21 s.", "Its runs, timed or not, include those on the perfect crystal, and the semilocal search for the defect's structures."]}}